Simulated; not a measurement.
{"formula": "YScGa6", "space_group": "P-6m2", "property": "plasma frequency and Fermi velocity", "method": {"name": "r²SCAN", "program": "The DFT code and BoltzTraP2 26.3.1", "known_error": "In our tests on 28 metals, its plasma frequencies missed the measured ones by 13% in the median and were mostly too high, most of all in the magnets Fe and FeSn, at 1.7 and 2.6 times the measured."}, "notes": ["BoltzTraP2 interpolated the bands from 720 irreducible k-points. The sums over the Fermi surface are at 300 K, without spin–orbit coupling. The plasma frequency is Drude's, unscreened. All electrons are taken to have one mean free path λ, which isn't calculated. Correlations that make electrons heavier are left out."], "caution": "The crystal's structure or ground state is in some doubt; see the notes after the results.", "structure": {"cell": {"a": 6.137, "c": 4.469}, "sites": [["Y", "1a", 0, 0, 0], ["Sc", "1d", "1/3", "2/3", 0.5], ["Ga", "3j", 0.5139, 0.4861, 0], ["Ga", "3k", 0.812, 0.188, 0.5]], "relaxed_in": "r²SCAN", "starting_structure": "a calculated one from the Alexandria database"}, "values": {"plasma_frequency_eV": 4.6, "rms_fermi_velocity_1e5_m_per_s": 7.49, "resistivity_times_mean_free_path_1e-16_ohm_m2": 18.3, "lowest_plasma_frequency_eV": 3.7, "highest_plasma_frequency_eV": 6.02, "resistivity_times_mean_free_path_along_best_axis_1e-16_ohm_m2": 10.9, "resistivity_times_mean_free_path_along_worst_axis_1e-16_ohm_m2": 27.6}, "ground_state": {"method": "r²SCAN", "program": "dft", "energy_above_hull_meV_per_atom": 44, "magnetic_order": "none"}, "notes_on_the_results": {"notes": ["The plasma frequency is 3.70 eV in the ab plane and 6.02 along c, with a root mean square of 4.60. On their own k-mesh, these sums have 0.26 states per eV and atom at the Fermi level.", "The resistivity times λ is 27.6 × 10⁻¹⁶ Ω m² in the ab plane and 10.9 along c, with a harmonic mean of 18.3.", "The remaining notes are on the crystal's structure and ground state.", "Another structure of this formula, one from Alexandria in space group P4/mmm, lies 12 meV per atom below the crystal."]}, "run_times": {"this_property": ["r²SCAN single point with band energies, 2 runs (8 atoms, 441 k-points): 23 s (bands at 60 k-points) and 33 s (bands at 128 k-points) on 4 vCPUs (Intel Xeon).", "r²SCAN single point with band energies, 5 runs (8 atoms, 441 k-points): from 13 s (bands at 297 k-points) to 43 s (bands at 320 k-points) on 16 vCPUs (Intel Xeon), summing to 2.0 min.", "BoltzTraP2, band interpolation and Boltzmann transport, 4 runs (8 atoms, 4 bands): from 8 s (60 irreducible k-points) to 11 s (720 irreducible k-points) on 4 vCPUs (AMD EPYC), summing to 36 s.", "Together these used 39 vCPU-minutes."]}}